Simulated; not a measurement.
{"formula": "Ta2WTe6", "space_group": "C2/m", "property": "band gap", "method": {"name": "HSE06, without phonons or spin–orbit coupling, but for the values that name the coupling", "program": "dft", "known_error": "In our tests HSE06 closed several narrow gaps, of up to 0.3 eV, and an optical one of 0.75 eV. A zero can also be false where the real crystal has a lower symmetry."}, "notes": ["The calculation keeps the crystal's symmetry, so it could miss a gap that needs orbitals or charges to order, or atoms to pair."], "structure": {"cell": {"a": 17.674, "b": 3.642, "c": 8.147, "beta": 112.52}, "sites": [["Ta", "4i", 0.357, 0, 0.7243], ["W", "2a", 0, 0, 0], ["Te", "4i", 0.1681, 0, 0.0533], ["Te", "4i", 0.1772, 0, 0.5605], ["Te", "4i", 0.4892, 0, 0.251]], "relaxed_in": "r²SCAN+rVV10", "starting_structure": "a guess, made by putting other elements into a known structure and scaling its cell"}, "values": {"band_gap_eV": 0.0, "band_gap_with_spin_orbit_eV": 0.0}, "ground_state": {"method": "r²SCAN+rVV10", "program": "dft", "energy_above_hull_meV_per_atom": 34, "band_gap_eV": 0.0, "band_gap_with_spin_orbit_eV": 0.0, "magnetic_order": "none"}, "notes_on_the_results": {"notes": ["The valence and conduction bands overlap, by at least 0.31 eV.", "When HSE06 is made self-consistent with spin–orbit coupling, any gap is still under 0.05 eV."]}, "run_times": {"this_property": ["HSE06 single point with band energies (9 atoms, 80 k-points, bands at 7 k-points): 49 s on 16 vCPUs (Intel Xeon).", "HSE06 single point (9 atoms, 80 k-points): 61 s on 16 vCPUs (Intel Xeon).", "HSE06+SOC single point with band energies (9 atoms, 80 k-points, bands at 3 k-points): 3.2 min on 32 vCPUs (AMD EPYC).", "Together these used 2.2 vCPU-hours."]}}